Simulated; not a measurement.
{"formula": "LiScI4", "space_group": "C2/m", "property": "effective masses", "method": {"name": "r²SCAN+rVV10 without spin–orbit coupling or phonons, as the bare bands' conductivity masses, averaged over each edge's carriers at 300 K", "program": "The DFT code and BoltzTraP2 26.3.1", "known_error": "In our tests against HSE06 with spin–orbit coupling, r²SCAN's mean masses were 8% off for the electrons of 12 semiconductors and 13% off for the holes of nine, which were mostly too light."}, "notes": ["The layers lie in the bc plane.", "A carrier's mass is the harmonic mean over directions.", "The distance to the next band is the least at one k-point, among the states within 0.1 eV of the edge.", "Spin–orbit coupling on its heavy atoms can change the masses markedly.", "Values are capped at 50 mₑ. A heavier mass is only rough, and the interpolation's noise can make it far too light.", "Coordinates of k are in the reciprocal axes of the conventional cell.", "The remaining notes are on the crystal's structure and ground state.", "The gap of a halide in r²SCAN+rVV10 is typically 25 to 35% too narrow, by our tests.", "With spin–orbit coupling a gap in r²SCAN+rVV10 is usually too narrow, so it needn't be nearer the real one than the gap without."], "caution": "Some of these results are doubtful; see the notes after them.", "values": {"electron_mass_mₑ": 1.3, "electron_masses_by_direction_mₑ": {"along b": 0.46, "at 30° from [101]": 23, "at 13° from [10−1]": "over 50"}, "electron_mass_within_layers_mₑ": 0.91, "electron_density_of_states_mass_mₑ": 4.9, "effective_density_of_conduction_states_at_300_K_per_cm3": 2.7e+20, "conduction_bottom_at": "Γ", "distance_to_the_next_conduction_band_eV": 0.75, "hole_mass_mₑ": 1.3, "hole_masses_by_direction_mₑ": {"along b": 0.55, "at 5° from the normal to the bc plane": 2.5, "at 5° from c": 7.0}, "hole_mass_within_layers_mₑ": 1.0, "hole_density_of_states_mass_mₑ": 3.3, "effective_density_of_valence_states_at_300_K_per_cm3": 1.5e+20, "valence_top_at": "zone-boundary point k = (0, 0, 0.5)", "distance_to_the_next_valence_band_eV": 0.0}, "structure": {"cell": {"a": 15.391, "b": 4.155, "c": 7.219, "beta": 117.82}, "sites": [["Li", "2a", 0, 0, 0], ["Sc", "2d", 0, 0.5, 0.5], ["I", "4i", 0.1257, 0, 0.784], ["I", "4i", 0.3813, 0, 0.7043]], "relaxed_in": "r²SCAN+rVV10", "starting_structure": "a calculated one from the Alexandria database"}, "ground_state": {"method": "r²SCAN+rVV10", "program": "dft", "energy_above_hull_meV_per_atom": 11, "magnetic_order": "none"}, "notes_on_the_results": {"notes": ["Electrons, whose edge lies at Γ: 0.46 mₑ along b, 22.9 at 30° from [101] and 220 at 13° from [10−1], with a harmonic mean of 1.35. Within the layers the mass runs from 0.46 mₑ along b to 69 along c, with a harmonic mean of 0.91. Their density-of-states mass, with all bands and valleys, is 4.89 mₑ. At the edge's own wavevector, the next band lies 0.86 eV higher. Among the states within 0.1 eV of the edge, that vertical distance falls to about 0.75 eV.", "With spin–orbit coupling the valence top is at Γ, so the holes' masses may differ from these."]}, "run_times": {"this_property": ["r²SCAN+rVV10 single point with band energies, 2 runs (6 atoms, 48 k-points): 6 s (bands at 28 k-points) and 31 s (bands at 72 k-points) on 4 vCPUs (Intel Xeon).", "r²SCAN+rVV10 single point with band energies, 4 runs (6 atoms, 48 k-points): from 5 s (bands at 281 k-points) to 15 s (bands at 320 k-points) on 16 vCPUs, summing to 38 s.", "BoltzTraP2, band interpolation and Boltzmann transport (6 atoms, 5 bands, 601 irreducible k-points): 40 s on 4 vCPUs (AMD EPYC).", "Together these used 15 vCPU-minutes."]}}